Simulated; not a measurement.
{"formula": "Sr2Ni4Ga3Si", "space_group": "P-4m2", "property": "optical response and colour of a metal", "method": {"name": "r²SCAN", "program": "dft", "known_error": "In our tests on 21 metals, its reflectance near 633 nm missed the measured one by 4 percentage points in the median, but by 19 to 28 in copper, TiN and AuAl₂, and in an earlier test by 38 in VN."}, "notes": ["The spectrum is that of independent particles, without local fields or spin–orbit coupling. The free electrons' damping isn't calculated, but taken as 0.1 eV. The transitions between bands are smeared by 0.1 eV, and their lifetimes, which would smooth peaks and dips, are left out.", "A reflectance is a flat surface's at normal incidence, and the colour is that of its mirror reflection in daylight. They and ε are means over polarisations. The film is free-standing and has that mean ε, and the sunlight is AM1.5G. The sphere is far smaller than the wavelength, and a value for a range is a mean over photon energy.", "The lowest plasmon is taken as the first energy at which ε₁ rises through zero with an ε₂ under 2, or under 5 if that zero is sharp. The strongest peak of energy loss can lie far higher. Over 8 eV ε₁ often grazes zero, so the plasmon can be many eV wide, and another zero could have counted. Its energy hasn't been tested against measurement."], "structure": {"cell": {"a": 4.212, "c": 9.738}, "sites": [["Sr", "2g", 0, 0.5, 0.2471], ["Ni", "1a", 0, 0, 0], ["Ni", "1b", 0.5, 0.5, 0], ["Ni", "2g", 0, 0.5, 0.6176], ["Ga", "1c", 0.5, 0.5, 0.5], ["Ga", "2g", 0, 0.5, 0.8817], ["Si", "1d", 0, 0, 0.5]], "relaxed_in": "r²SCAN", "starting_structure": "a guess, made by putting other elements into a known structure and scaling its cell"}, "values": {"unscreened_plasma_energy_of_free_electrons_eV": 4.15, "least_unscreened_plasma_energy_over_polarisations_eV": 2.77, "polarisation_of_plasmon_and_onset": "across c", "lowest_plasmon_eV": 13.15, "interband_onset_eV": null, "reflectance_percent": {"450 nm": 50, "550 nm": 63, "633 nm": 66, "650 nm": 66}, "permittivity_at_633_nm": {"ε1": -10, "ε2": 14}, "interband_ε2": {"0.5 eV": 77, "0.75 eV": 51, "1 eV": 35, "1.25 eV": 25, "1.5 eV": 21, "2 eV": 14, "3 eV": 6.9, "5 eV": 5.7}, "plasmonic_quality_−ε1/ε2_at_633_nm": 0.69, "colour_CIELAB": {"L*": 83, "a*": -1, "b*": 11, "C*": 11}, "sunlight_absorbed_by_an_opaque_piece_percent": 34, "daylight_through_a_10_nm_film_percent": 35, "width_of_hyperbolic_range_eV": 0.0, "absorption_of_a_small_sphere_in_water_um2_per_um3": {"400 to 700 nm": 28, "700 to 1350 nm": 5.1}, "mean_interband_ε2_from_800_to_2500_nm": 38}, "ground_state": {"method": "r²SCAN", "program": "dft", "energy_above_hull_meV_per_atom": 104, "magnetic_order": "none"}, "notes_on_the_results": {"notes": ["The free electrons' plasma energy is 4.15 eV (4.7 across c and 2.8 along c). The plasmon is given for light polarised across c, where the crystal conducts best. That polarisation's ε₁ first rises through zero at 4.16 eV, but with an ε₂ of 4.8 that is too damped to count as a plasmon. With such a loss a zero counts only if its width is under a fifth of its energy, and this one's width is 1.18 eV. The lowest zero that is sharp, or has little loss, is the plasmon at 13.15 eV.", "Up to 8 eV, the mean ε₂ of the transitions between bands has a local peak of 8.0 at 4.4 eV. For light polarised across c, the ε₂ of the transitions between bands is already over 1 at 0.3 eV, the lowest energy that is looked at, so no onset is given. A clear window, in which it stays under 1 just above the plasmon, is looked for only where the plasmon lies under 5 eV.", "Between 0.5 and 5 eV, a small sphere of it in water absorbs with its most prominent peak at 4.00 eV, where its cross-section for each volume is 61 μm² per μm³ and ε is −1.1 + 5.0i for the polarisation that absorbs most. By 5 eV that cross-section has risen further, to 81. The sphere's plasmon needs ε₁ near −3.5 and a small ε₂.", "From 3.59 eV to 4.16 eV, ε₁ is negative for one polarisation and positive for another, and that is the widest of several such stretches. But to count as hyperbolic it has to be larger in size than ε₂ in both, and no such range is 0.05 eV wide. Within that stretch it comes nearest at 3.84 eV, where ε is −1.7 + 5.4i across c and 1.3 + 6.0i along c."]}, "run_times": {"this_property": ["r²SCAN single point with independent-particle optics (10 atoms, 384 k-points, 192-point k-mesh for the optics, 153 bands, k·p interpolation between the k-points): 2.1 min on 4 vCPUs (Intel Xeon)."]}}